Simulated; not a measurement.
{"material": "amorphous ZnSnO₃", "defect": "Ge in place of Zn", "method": "These results are calculated by density functional theory, in the hybrid HSE06 unless a key names another functional. The film is modelled by 6 periodic cells, with no surface, which were chosen from 8 for a low energy and a wide gap. First the learned potential PET-MAD-S 1.6 quenched them from the melt at about 60 K/ps, with springs to keep hot anions from pairing. r²SCAN then aged each by keeping whichever of over 100 local disturbances lowered it, and r²SCAN+rVV10 relaxed it to zero stress. Plain r²SCAN then relaxed its atoms once more. Each site is a random Zn atom of a cell. The film only relaxes about the defect, and isn't melted or annealed with it, so an impurity that was there during growth may be bonded otherwise. Our plane-wave PAW DFT code relaxed each charge at fixed volume and spin, first in r²SCAN (500 eV) from distorted starts and from the neighbouring charges' structures, and then in HSE06 (450 eV) from the best of those, at the k-point (¼, ¼, ¼), with Γ too for the band edges. Spin–orbit coupling and zero-point motion are left out. Charged cells have Kumagai and Oba's correction, and vertical levels that of Gake et al., both in our own code, with the film's dielectric constants from perturbation theory in r²SCAN, at Γ in one to three of its cells.", "known_error": "In our tests, mostly on vacancies, H and main-group guests in oxides and nitrides, a site's thermodynamic level in HSE06 moved by 0.05 eV in VASP at the same structures (root mean square), by 0.2 in a cell four times as large, and by 0.2 with 60% more starts, which moved a mean of six sites by 0.1. Most hardly moved, and a few by 1 eV or more. Those starts moved HSE06's vertical levels by 0.4 eV, and formation energies in both HSE06 and r²SCAN by 0.2, apart from two sites in Si₃N₄. Where we compared them, HSE06's gaps of such cells lay from about 1.5 eV under measured ones (SiO₂ and AlN) to about 1 over (Nb₂O₅), so whether a level near an edge is in a real film's gap isn't settled.", "check_against_measurements": "In HSE06, eleven vertical levels in amorphous oxides were 0.9 eV from measured absorption, photoemission and detrapping energies (root mean square), which misses our bar of 0.6, though an absorption also has the attraction that these leave out. The error in a change was 1.2 eV, against 2.1 for predicting none. HSE06's thermodynamic levels in two silicate glasses failed against redox potentials in melts: under 80% of pairs were in order, and changes were worse than predicting none. A melt compensates each charge and these cells don't, and the errors follow the defect's charge, by about 1 eV for each unit.", "definitions": "A level is the Fermi level at which two relaxed charges are equal in energy, whatever barrier lies between them. A vertical level keeps the atoms of its first charge, and has no attraction between electron and hole. Each method's edges are its own highest filled and lowest empty levels of the same cell with nothing added. They can be tail states, and they and the film's own traps can lie on the miscoordinated atoms that a fast quench leaves. U is the level at which a charge gains an electron less that at which it loses one. It is given only at sites where every carrier is on or beside the defect, and the spin on the Ge changes in both steps with no bond between anions made or broken, so its mean needn't be the difference of the mean levels. A carrier counts as spread if under about half of it lies in a sphere of 15 atoms' volume. So small a cell can't hold a shallow, hydrogen-like state. A state with no unpaired electron is spin-restricted. Each method has its own state of each charge, which is the lowest that it found, except that one with a spread carrier has to be 0.7 eV lower to count, and one with a carrier trapped elsewhere 0.5 eV. Charges that weren't tried can be lower, as the film itself can trap further carriers. A bond is any contact within 0.45 Å of the covalent radii's sum that no third atom bridges at over 80°. Formation energies have the Fermi level at the method's own valence edge, and exchange atoms with Ge and hcp Zn. They leave out what the glass itself gained, where undoing the defect shows a gain. If the Ge held all the change, its formal valence would be the charge plus 2. An atom's spin or share is that in its Voronoi cell.", "charges_tried": ["+2", "+1", "0", "−1"], "site": "1 of 6", "place_angstrom": [2.95, 5.79, 2.3], "bonds_of_the_Zn_that_was_there_in_r2scan": "O at 1.91, O at 1.96, O at 2.01, O at 2.08 Å", "the_host_cells_atoms_by_number_of_bonds_in_r2scan": {"O": {"2": 1, "3": 37, "4": 25}, "Sn": {"4": 1, "5": 3, "6": 17}, "Zn": {"4": 13, "5": 8}}, "structure_before_relaxing_made_from_the_r2scan_host": {"lattice_angstrom": [[10.799, 0.252, 0.291], [0.252, 10.941, -0.074], [0.291, -0.074, 10.643]], "positions_angstrom": {"O1": [6.51, 0.92, 1.59], "O2": [8.51, 8.46, 8.79], "O3": [3.35, 7.03, 10.05], "O4": [1.83, 7.25, 5.17], "O5": [8.7, 5.5, 8.69], "O6": [9.95, 6.02, 1.6], "O7": [6.91, 10.3, 9.82], "O8": [4.83, 1.74, 10.33], "O9": [7.88, 2.51, 9.58], "O10": [3.38, 1.54, 7.78], "O11": [5.25, 3.6, 7.55], "O12": [9.6, 1.03, 5.96], "O13": [0.93, 9.76, 4.57], "O14": [3.6, 4.59, 0.73], "O15": [1.62, 7.01, 1.68], "O16": [9.94, 3.93, 10.55], "O17": [7.92, 3.6, 6.75], "O18": [5.85, 6.64, 6.92], "O19": [7.98, 9.49, 5.99], "O20": [0.37, 5.46, 3.86], "O21": [3.72, 10.07, 10.21], "O22": [7.04, 3.66, 1.33], "O23": [10.04, 3.41, 4.67], "O24": [1.67, 1.72, 10.28], "O25": [6.2, 4.75, 9.78], "O26": [8.6, 6.66, 6.14], "O27": [9.25, 11.02, 8.39], "O28": [8.6, 8.75, 1.28], "O29": [1.96, 3.29, 6.01], "O30": [10.8, 5.48, 7.01], "O31": [9.49, 2.58, 2.19], "O32": [4.8, 1.53, 5.27], "O33": [3.15, 5.47, 6.84], "O34": [3.21, 10.28, 5.42], "O35": [1.3, 3.38, 1.96], "O36": [5.71, 9.14, 1.21], "O37": [1.4, 10.39, 7.95], "O38": [10.59, 8.8, 6.87], "O39": [5.91, 4.59, 4.98], "O40": [3.18, 5.03, 4.1], "O41": [9.2, 10.91, 3.46], "O42": [5.79, 10.15, 3.89], "O43": [6.98, 7.64, 3.64], "O44": [5.98, 7.48, 9.57], "O45": [0.38, 8.91, 0.02], "O46": [1.98, 4.32, 9.0], "O47": [11.11, 6.68, 9.24], "O48": [5.64, 9.64, 7.41], "O49": [2.97, 8.11, 7.64], "O50": [1.06, 10.74, 1.96], "O51": [4.67, 7.82, 4.86], "O52": [1.94, 1.51, 4.16], "O53": [9.42, 0.45, 0.53], "O54": [4.78, 3.0, 2.86], "O55": [8.41, 5.19, 3.49], "O56": [4.76, 6.61, 2.02], "O57": [3.22, 8.94, 2.57], "O58": [7.09, 2.25, 4.18], "O59": [9.94, 8.42, 3.5], "O60": [6.85, 1.24, 7.35], "O61": [3.83, 0.55, 2.27], "O62": [10.58, 2.77, 7.88], "O63": [7.37, 6.58, 0.84], "Sn64": [2.48, 10.59, 3.38], "Sn65": [10.82, 4.52, 8.84], "Sn66": [9.68, 7.17, 7.73], "Sn67": [8.8, 1.93, 7.72], "Sn68": [8.12, 4.8, 10.51], "Sn69": [9.74, 9.96, 5.19], "Sn70": [7.51, 10.16, 7.87], "Sn71": [2.51, 0.41, 9.1], "Sn72": [6.2, 2.79, 5.97], "Sn73": [8.1, 1.92, 0.8], "Sn74": [10.1, 9.98, 1.9], "Sn75": [10.3, 4.42, 2.87], "Sn76": [1.59, 5.22, 5.44], "Sn77": [5.09, 10.94, 0.46], "Sn78": [5.5, 1.13, 3.38], "Sn79": [1.82, 8.97, 6.3], "Sn80": [7.45, 8.41, 10.55], "Sn81": [4.7, 6.2, 0.04], "Sn82": [5.17, 8.38, 2.98], "Sn83": [8.53, 7.08, 2.59], "Sn84": [4.56, 5.96, 5.49], "Zn85": [5.11, 9.93, 5.66], "Zn86": [2.45, 8.61, 0.64], "Zn87": [6.69, 4.13, 3.25], "Zn88": [0.41, 2.14, 5.58], "Zn89": [4.82, 8.05, 8.12], "Zn90": [9.0, 1.83, 4.1], "Zn91": [2.35, 6.45, 8.49], "Zn92": [0.93, 7.38, 3.45], "Zn93": [10.67, 10.22, 9.44], "Zn94": [3.22, 3.55, 7.62], "Zn95": [0.45, 1.55, 1.29], "Zn96": [11.11, 7.16, 0.51], "Zn97": [2.97, 1.35, 5.91], "Zn98": [5.0, 3.22, 0.96], "Zn99": [6.78, 5.19, 7.82], "Zn100": [5.9, 2.32, 8.89], "Zn101": [7.08, 7.7, 5.61], "Zn102": [2.87, 3.06, 3.32], "Zn103": [9.0, 4.88, 5.54], "Zn104": [2.08, 3.57, 0.09], "Ge105": [2.95, 5.79, 2.3]}}, "gap_in_hse06_ev": 2.4, "gap_in_r2scan_ev": 1.2, "levels": [{"charges": "+2/+1", "above_valence_edge_in_hse06_ev": null, "below_conduction_edge_in_hse06_ev": null, "notes_on_hse06": ["Here there is no value, as a carrier is spread over the cell at charge +1."]}, {"charges": "+1/0", "above_valence_edge_in_hse06_ev": null, "below_conduction_edge_in_hse06_ev": null, "notes_on_hse06": ["Here there is no value, as a carrier is spread over the cell at charge +1."]}, {"charges": "0/−1", "above_valence_edge_in_hse06_ev": null, "below_conduction_edge_in_hse06_ev": null, "notes_on_hse06": ["Here there is no value, as a carrier is spread over the cell at charge −1."]}, {"charges": "+2/0", "above_valence_edge_in_hse06_ev": 2.6, "below_conduction_edge_in_hse06_ev": -0.2, "above_valence_edge_in_r2scan_ev": 1.6, "notes_on_hse06": ["Here it lies above the conduction edge, so charge 0 is at best metastable."]}], "vertical_levels": [{"from_charge": "0", "to_charge": "+1", "above_valence_edge_in_hse06_ev": 0.27, "below_conduction_edge_in_hse06_ev": 2.13}], "states_in_hse06": [{"charge": "+2", "unpaired_electrons": 0, "lowest_of_the_charges_tried_at_fermi_levels": "throughout the gap", "formation_energy_in_r2scan_ev": -2.34, "correction_included_in_hse06_ev": 0.51, "bonds_of_the_added_Ge": "O at 1.71, O at 1.76, O at 1.80, O at 1.80 Å", "unpaired_electrons_tried_in_either_method": [0], "starts": {"HSE06": 1, "r²SCAN": 6}, "largest_force_ev_per_angstrom": 0.039, "relaxed_positions_of_atoms_that_moved_over_0.15_angstrom": {"O3": [3.24, 7.0, 10.18], "O14": [3.45, 4.67, 0.92], "O15": [1.68, 6.72, 1.92], "O20": [0.24, 5.4, 3.99], "O25": [6.02, 4.62, 10.04], "O40": [3.13, 5.07, 3.91], "O45": [0.46, 8.83, 0.17], "O51": [4.54, 7.77, 4.76], "Zn85": [5.15, 10.24, 5.69], "Zn86": [2.46, 8.77, 0.59], "Zn92": [0.79, 7.32, 3.57], "Zn99": [7.14, 5.36, 7.44], "Zn102": [2.81, 2.9, 3.2], "Zn103": [9.19, 4.95, 5.47]}}, {"charge": "+1", "unpaired_electrons": 1, "carriers": "some spread over the cell", "bonds_of_the_added_Ge": "O at 1.72, O at 1.77, O at 1.80, O at 1.80 Å", "atoms_with_most_spin": [{"atom": "Sn73", "spin": 0.03, "from_the_added_atom_angstrom": 6.5, "bonds": "O at 2.00, O at 2.03, O at 2.05, O at 2.06, O at 2.10 Å"}], "unpaired_electrons_tried_in_either_method": [1], "starts": {"HSE06": 3, "r²SCAN": 12}, "largest_force_ev_per_angstrom": 0.033, "relaxed_positions_of_atoms_that_moved_over_0.15_angstrom": {"O3": [3.22, 7.0, 10.19], "O14": [3.46, 4.66, 0.93], "O15": [1.69, 6.71, 1.93], "O20": [0.25, 5.4, 3.99], "O25": [6.02, 4.62, 10.03], "O40": [3.14, 5.07, 3.92], "O45": [0.46, 8.83, 0.17], "O51": [4.55, 7.78, 4.77], "Zn85": [5.15, 10.23, 5.69], "Zn86": [2.46, 8.78, 0.59], "Zn89": [4.89, 8.11, 8.0], "Zn92": [0.79, 7.32, 3.58], "Zn99": [7.14, 5.36, 7.45], "Zn102": [2.81, 2.89, 3.19], "Zn103": [9.19, 4.94, 5.47]}}, {"charge": "0", "unpaired_electrons": 0, "carriers": "on or beside the defect", "formation_energy_in_r2scan_ev": 0.86, "bonds_of_the_added_Ge": "O at 1.92, O at 1.92, O at 2.10 Å", "unpaired_electrons_tried_in_either_method": [0, 2], "starts": {"HSE06": 1, "r²SCAN": 19}, "largest_force_ev_per_angstrom": 0.019, "relaxed_positions_of_atoms_that_moved_over_0.15_angstrom": {"O3": [3.12, 6.95, 10.32], "O6": [10.05, 6.1, 1.71], "O15": [0.7, 8.19, 1.78], "O26": [8.55, 6.55, 6.27], "O28": [8.75, 8.7, 1.24], "O37": [1.57, 10.54, 7.65], "O38": [10.67, 8.82, 7.11], "O41": [9.39, 10.82, 3.32], "O43": [6.88, 7.52, 3.61], "O44": [5.84, 7.57, 9.65], "O45": [0.4, 9.14, -0.46], "O50": [1.18, 10.87, 1.8], "O53": [9.46, 0.62, 0.52], "O59": [9.59, 8.14, 4.07], "Sn74": [10.29, 10.04, 1.64], "Zn85": [5.16, 10.09, 5.66], "Zn86": [2.32, 8.79, 0.58], "Zn92": [0.71, 7.38, 3.53], "Zn93": [10.76, 10.06, 8.88], "Zn95": [0.34, 1.61, 1.12], "Zn96": [10.85, 7.42, 0.46]}}, {"charge": "−1", "unpaired_electrons": 1, "carriers": "some spread over the cell", "bonds_of_the_added_Ge": "O at 1.92, O at 1.92, O at 2.09 Å", "atoms_with_most_spin": [{"atom": "Sn73", "spin": 0.03, "from_the_added_atom_angstrom": 6.7, "bonds": "O at 1.95, O at 2.03, O at 2.06, O at 2.07, O at 2.12 Å"}], "unpaired_electrons_tried_in_either_method": [1], "starts": {"HSE06": 2, "r²SCAN": 30}, "largest_force_ev_per_angstrom": 0.018, "relaxed_positions_of_atoms_that_moved_over_0.15_angstrom": {"O3": [3.1, 6.96, 10.33], "O6": [10.06, 6.1, 1.71], "O15": [0.71, 8.19, 1.79], "O24": [1.66, 1.8, 10.16], "O26": [8.55, 6.55, 6.26], "O28": [8.74, 8.7, 1.26], "O37": [1.56, 10.54, 7.64], "O38": [10.66, 8.82, 7.09], "O41": [9.39, 10.82, 3.32], "O43": [6.87, 7.51, 3.62], "O44": [5.83, 7.57, 9.65], "O45": [0.39, 9.13, -0.47], "O50": [1.19, 10.88, 1.79], "O53": [9.47, 0.62, 0.51], "O59": [9.59, 8.14, 4.07], "Sn74": [10.29, 10.03, 1.64], "Zn85": [5.16, 10.09, 5.66], "Zn86": [2.32, 8.8, 0.58], "Zn92": [0.71, 7.38, 3.53], "Zn93": [10.76, 10.06, 8.88], "Zn95": [0.33, 1.61, 1.11], "Zn96": [10.87, 7.41, 0.47], "Zn101": [7.21, 7.7, 5.55]}}]}